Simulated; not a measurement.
{"formula": "TaPd2Ag", "space_group": "P4/mmm", "property": "Bader charges", "method": {"name": "r²SCAN, with Bader's analysis of the density", "program": "our DFT code", "known_error": "In our tests on over 100 crystals, our DFT code's and VASP's mean charges of an element differed by 0.01 e in the median, and by about 0.3 e at most, in perchlorates, where our DFT code's match a calculation with all the electrons."}, "notes": ["A Bader charge is not an oxidation state: in a salt it's usually smaller, and in an alloy it also counts how the atoms share the space.", "Our own script averages the atoms' charges, and gives any maximum of the density on a bond between two like atoms of a non-metal or metalloid to those atoms.", "Electrons between the atoms, as in an electride, count as an atom's unless the density has a maximum there.", "The values leave out spin–orbit coupling."], "structure": {"cell": {"a": 2.866, "c": 7.857}, "sites": [["Ta", "1a", 0, 0, 0], ["Pd", "2h", 0.5, 0.5, 0.2406], ["Ag", "1b", 0, 0, 0.5]], "relaxed_in": "r²SCAN", "starting_structure": "a calculated one from the Alexandria database"}, "values": {"mean_charges_e": {"Ta": 1.13, "Pd": -0.58, "Ag": 0.03}, "mean_basin_volumes_Å3": {"Ta": 13.9, "Pd": 17.1, "Ag": 16.4}}, "ground_state": {"method": "r²SCAN", "program": "our DFT code", "energy_above_hull_meV_per_atom": 94, "magnetic_order": "none"}, "run_times": {"this_property": ["Our DFT code, r²SCAN single point with Bader charges (4 atoms, 3,240 k-points): 15 s on 4 vCPUs (AMD EPYC)."]}}